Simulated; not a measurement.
{"series": "Co adatoms on faces of Co", "what_changes": "the face", "about": "These values are gathered from the members' own records, and the series may have further members that aren't given here. A pair of members is compared in the methods that have both. The methods disagree on it if two put it in opposite orders, each by more than any stated margin, and it's otherwise too close to tell if one is within that margin. Signs are counted likewise. A percentage is null where the mean size is within the margin. Agreement between methods doesn't show that they're right.", "quantities": [{"quantity": "barrier for hopping, in the easiest direction, in eV", "methods_and_checks": ["Plane-wave PAW in the DFT code. Sites and paths were searched on a learned potential that was corrected to each member's first method, and were converged in every semilocal one, while any hybrid's values are single points. A barrier for hopping is the highest saddle on the lowest route that was found from the adatom's lowest site to a copy of it, less that site's energy. On flat faces, mostly of metals, r²SCAN+rVV10's barriers have a median error of 26% against 87 measurements, which misses our mark of 20%."], "members": [{"member": "Co(0001)", "RPBE": 0.129, "r²SCAN+rVV10": 0.067}, {"member": "Co(10-10)", "RPBE": 0.159, "r²SCAN+rVV10": 0.032}, {"member": "fcc Co(100)", "RPBE": 0.682, "r²SCAN+rVV10": 0.597}, {"member": "fcc Co(111)", "RPBE": 0.128, "r²SCAN+rVV10": 0.046}], "agreement": {"margin": 0.02, "r²SCAN+rVV10 against RPBE": {"on_each_member's_sign": {"agree": 4, "disagree": 0}, "on_each_pair's_order": {"agree": 3, "disagree": 1, "too_close_to_tell": 2}, "mean_difference": -0.089, "mean_absolute_difference_as_percent_of_the_mean_size": 32.4, "mean_absolute_difference_in_changes_between_members_as_percent_of_their_mean_size": 11.7}}}, {"quantity": "adsorption energy, in eV", "methods_and_checks": ["Plane-wave PAW in the DFT code. Sites and paths were searched on a learned potential that was corrected to each member's first method, and were converged in every semilocal one, while any hybrid's values are single points. An adsorption energy is from the clean slab and the free atom, and is negative where the atom binds. Against 26 measured adsorption energies of metal atoms, nearly all on metals, r²SCAN+rVV10's median error is 26% (0.53 eV; always guessing the measured median gives 15%), and it binds too strongly in 21. That misses our mark of 10%."], "members": [{"member": "Co(0001)", "RPBE": -3.358, "r²SCAN+rVV10": -3.978}, {"member": "Co(10-10)", "RPBE": -3.707, "r²SCAN+rVV10": -4.239}, {"member": "fcc Co(100)", "RPBE": -3.704, "r²SCAN+rVV10": -3.904}, {"member": "fcc Co(111)", "RPBE": -3.457, "r²SCAN+rVV10": -4.119}], "agreement": {"margin": 0.02, "r²SCAN+rVV10 against RPBE": {"on_each_member's_sign": {"agree": 4, "disagree": 0}, "on_each_pair's_order": {"agree": 3, "disagree": 2, "too_close_to_tell": 1}, "mean_difference": -0.503, "mean_absolute_difference_as_percent_of_the_mean_size": 14.2, "mean_absolute_difference_in_changes_between_members_as_percent_of_their_mean_size": 113.9}}}]}